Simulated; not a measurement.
{"formula": "BaAgSe2", "space_group": "P4/nmm", "property": "electric field gradients and quadrupole couplings", "method": {"name": "r²SCAN+rVV10", "program": "dft", "known_error": "In our tests on 74 crystals, 83 quadrupole couplings of various elements lay typically 10% from the measured ones, and within 25% four times in five, though small ones can be far off."}, "notes": ["The gradients are for atoms at rest. Vzz is the tensor's principal value of largest size. A coupling is the size of eQVzz/h, for the isotope's tabulated quadrupole moment Q (Stone, IAEA, INDC(NDS)-0833, 2021). A site's number counts its element's sites in the structure's order."], "caution": "Some of these results are doubtful; see the notes after them.", "values": {"sites": {"Ag": {"Vzz_1e21_V_per_m2": -0.3, "asymmetry": 0.0}, "Ba": {"Vzz_1e21_V_per_m2": -2.62, "asymmetry": 0.0, "Vzz_axis": "along c", "isotope": "137Ba", "quadrupole_coupling_size_MHz": 14.9, "highest_NQR_line_MHz": 7.46}, "Se1": {"Vzz_1e21_V_per_m2": -28.0, "asymmetry": 0.0}, "Se2": {"Vzz_1e21_V_per_m2": 6.05, "asymmetry": 0.0}}}, "structure": {"origin_choice": 2, "cell": {"a": 4.357, "c": 11.043}, "sites": [["Ag", "2a", 0.75, 0.25, 0], ["Ba", "2c", 0.25, 0.25, 0.2818], ["Se", "2b", 0.75, 0.25, 0.5], ["Se", "2c", 0.25, 0.25, 0.8452]], "relaxed_in": "r²SCAN+rVV10", "starting_structure": "a calculated one from the Alexandria database"}, "ground_state": {"method": "r²SCAN+rVV10", "program": "dft", "energy_above_hull_meV_per_atom": 58, "magnetic_order": "none"}, "notes_on_the_results": {"notes": ["At Ag, Se1 and Se2, a coarser mesh of k-points may change the gradient by up to a quarter, or by 0.04 × 10²¹ V/m² where it is small."]}, "run_times": {"this_property": ["r²SCAN+rVV10 single point with electric field gradients, 2 runs (8 atoms): 8 s (968 k-points) and 15 s (1,960 k-points) on 16 vCPUs (AMD EPYC)."]}}